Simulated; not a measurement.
{"subject": "In₂O₃ with W on 6.25% of the In sites (1.9×10²¹ cm⁻³)", "series": ["Dopants on 6.25% of the In sites of In₂O₃ (1.9×10²¹ cm⁻³)", "W on In in In₂O₃"], "host": {"name": "In₂O₃", "space_group": "Ia-3", "conventional_vectors_ang": {"a": [0.0, 0.0, -10.157], "b": [0.0, 10.157, 0.0], "c": [10.157, 0.0, 0.0]}, "about": "Its lattice was relaxed beforehand in our DFT code, with r²SCAN.", "conduction_edge_at": "Γ", "valence_edge_at": "0.19 of the way from Γ to H"}, "cell": {"about": "One neutral dopant in a periodic cell with the undoped lattice, so the dopants form an ordered array, all of them substitutional, with no pairs, clusters or compensating defects. It doesn't show whether so much can be dissolved, or how much of it would be active in a real sample. In particular, one neutral dopant can't form a negative DX centre by taking another's electron.", "formula": "In15O24W", "nearest_dopants_apart_ang": 8.8, "vectors_ang": [[-5.078, 5.078, 5.078], [5.078, -5.078, 5.078], [5.078, 5.078, -5.078]]}, "structure": {"method": "r²SCAN in VASP 6.6.1 (our patched build), on a k-mesh of 3×3×3, through Γ, with our own optimiser. PBEsol first relaxed 14 starts with no symmetry in a cell of 80 atoms: the dopant on each of the 2 distinct sites, and on the best one or two, with its neighbours moved out or in, with a bond broken in either of two ways, and shaken. r²SCAN then relaxed the lowest few there, each with the symmetry that it nearly had, and the best once more with no symmetry and a bond stretched. That search was repeated in a cell of 40 atoms, where free electrons cost more, and its best form, if new, was tried too. The lowest, and up to five others that might be lower at this concentration, were then relaxed in this cell. A form with less symmetry is taken only if it's lower by about 0.03 eV. In r²SCAN, a dopant whose valence differs from the replaced atom's began with a moment, and unless one is given lost it, or was lower without it. A hybrid's own relaxation, which wasn't run, might trap a carrier that this leaves free.", "known_error": "The search can miss a lower form for a dopant with two or more spare electrons. ", "site": "In 24d, beside 6 O", "point_group": "2", "keeps_the_site's_symmetry": true, "dopant's_move_ang": 0.03, "bonds_ang": ["O 2.012", "O 2.012", "O 2.018", "O 2.018", "O 2.158", "O 2.158"], "moment_bohr_magnetons": 1.97, "the_replaced_atom's_bonds_ang": ["O 2.135", "O 2.135", "O 2.205", "O 2.205", "O 2.228", "O 2.228"], "atoms_near_the_dopant_ang": ["W 0.000 0.000 0.000", "O -1.450 -0.913 -1.056", "O -1.450 0.913 1.056", "O 0.691 -1.223 1.449", "O 0.691 1.223 -1.449", "O 1.206 -1.365 -1.157", "O 1.205 1.365 1.157", "In 2.232 0.017 2.538", "In 2.232 -0.017 -2.538", "In -0.300 2.207 2.549", "In -0.300 -2.207 -2.549", "In 2.237 2.534 -0.306", "In 2.237 -2.534 0.306", "In -2.855 0.027 -2.544", "In -2.855 -0.027 2.544", "In -0.334 2.867 -2.523", "In -0.334 -2.867 2.523", "O 3.538 0.975 -1.115", "O 3.538 -0.975 1.114", "In -2.858 2.543 0.326", "In -2.858 -2.543 -0.326", "O -1.419 -1.341 3.522", "O -1.419 1.341 -3.522", "O 0.886 -0.975 -3.956", "O 0.886 0.975 3.956"], "other_forms": [{"energy_over_it_eV": 0.21, "site": "In 8b, beside 6 O", "point_group": "-3", "keeps_the_site's_symmetry": true, "dopant's_move_ang": 0.0, "bonds_ang": ["O 2.057", "O 2.057", "O 2.057", "O 2.057", "O 2.057", "O 2.057"], "moment_bohr_magnetons": 2.04}], "notes": ["Another site or form lies close, and the other methods might prefer it."]}, "lattice_strain": {"method": "r²SCAN in VASP 6.6.1 (our patched build): the doped cell's stress, less the undoped cell's and corrected for the plane waves' cutoff and the forces left on its atoms, over the host's stiffness. This is the strain that would free the cell, to first order, averaged over the dopant's orientations. It includes the free carriers' own effect. The bands below are at the undoped lattice, and the gap's further change is the undoped host's under this strain, in r²SCAN.", "known_error": "Against measured lattices, for 17 dopants in Si, Ge, diamond, GaAs, GaSb and two oxides, the median error in the strain over the dopants' density was 0.25 Å³, or 9%, with every sign right, which passed our check. In those oxides, Nb's in SrTiO₃ was 1% too large, and Sn's in In₂O₃ 37% too small. It has no layered host.", "mean_linear_strain_percent": 0.128, "linear_strain_over_the_dopants'_density_ang3": 0.67, "gap's_further_change_eV": -0.022}, "bands": {"method": "Each method is a self-consistent run in VASP 6.6.1 (our patched build) on the structure above, with a Gaussian smearing of 0.08 eV and no spin–orbit coupling. Our own script unfolds its orbitals by projecting them on the host's Bloch states. A doped cell's band edge is where most of the weight of the host's edge state has gone, so the dopant's own states may lie in the gap beyond it. Where the dopant splits degenerate states, an edge or valley is the mean of those that fold onto one k-point of the cell. Changes are from the same cell with no dopant, and an edge's own shift is against the mean potential at the cores of the host's atoms beyond the dopant's neighbours. A share on an atom is that of the weight within all the atoms' spheres. Carriers count as free where over half of their orbital (or 35%, if that gives a whole number of them) lies on the host's few states nearest the edge, or nearly all on its nearest dozen, and the edge itself holds some. Two filled orbitals that share one such state evenly count as one. The plane waves reach 430 eV, with the PAW files In_d_GW, O_GW and W_sv. The undoped host's Fermi surface for that many carriers comes from fine k-meshes of its primitive cell, in the same method, at 0 K, and gives the rigid bands' values. The unfolded band's shift and slope at one pair of k-points then give the values with the dopant, and those with the same carriers in a uniform background in its place. Those points lie away from the array's Bragg planes, on HSE06's surface for the nearest of 0.5, 1, 2 or 3 carriers in the cell. An ordered array also slows an orbital just by mixing in the host's states that it folds nearby, as a random alloy wouldn't. So the slope is divided by that which the same mixture of up to 14 of the nearest would have in the rigid bands. The Fermi level and the edges keep the array's repulsion between those states, except among nearly level ones, whose mean is taken. The optical mass is ne²/ε₀ωp², with ωp unscreened, so a measured plasma edge lies lower by about √ε∞. It has no enhancement by phonons. None of these functionals has the carriers' dynamical screening, which narrows a real doped crystal's gap, and only the hybrid has part of their exchange. The absorption edge is the lowest vertical transition that the carriers don't block, whether or not it's allowed, with no excitons or band tails. The band that holds no carriers is taken to shift as its edge does. Levels are from the doped cell's valence edge, and their ranges are over the k-points that were run. The dopant's own are the states with over a quarter of their weight on it, within the energies that were looked at.", "known_error": "The masses missed our check against measured plasma energies: for 10 pairs of host and dopant, HSE06's median error was 32%, and the meta-GGAs' 19 to 34%. In HSE06, Mo in In₂O₃ got no mass, and counts as a miss. P in Ge was within 1%, Sn in In₂O₃ about 10% too light, C in GaAs 45% too heavy, and Nb in SrTiO₃ 65% too light. Two labs' masses for Al in ZnO themselves differ by a factor of 1.8. The rise of the absorption edge, or of the Fermi level over the valence edge, missed our check: for 10 donors in oxides and GaN, HSE06's was always above the measured one, by a median of 0.24 eV, or 82%, and the meta-GGAs' by 0.23 to 0.29 eV. It had the right order in 39 of the 41 pairs of one lab's samples that differ by over 0.05 eV. The gap's narrowing by carriers missed our check: for Si in β-Ga₂O₃ and Zn in GaAs, HSE06 gave only about 12% of that inferred from measurements, and the meta-GGAs about 5%. Which of a dopant's carriers are bound, and its own levels, weren't checked against measurements, and one dopant in a cell can't be a mixture of charge states. Mo on 6.25% of In₂O₃'s In sites has no free electrons here in HSE06, though measured Mo-doped films have 2 to 5×10²⁰ cm⁻³. In our tests on F in ZnO and Al in Si, a cutoff of 620 eV with finer grids moved the meta-GGAs' change of gap, Fermi level and mass by at most 1%. For Al in 54 atoms of Si, a finer k-mesh moved HSE06's by 3%, 1% and under 1%. The array's shape matters. For 147 dopants in two shapes of cell, scaled to one concentration, r²SCAN's change of gap differed by a median of 0.012 eV (28% of it), and for one in ten by over 0.04 eV, or more than its own size. Between two shapes of cell, for 120 donors and acceptors in r²SCAN, the dopant's effect on the Fermi level differed by a median of 0.006 eV (2% of its depth), and for one in ten by over 0.04 eV (9%). Its effect on the mass differed by under 4% of the mass for nine in ten. ", "HSE06, a screened hybrid": {"k_mesh": "2×2×2, shifted off Γ", "spin": "It was started with a moment, and the array's moments are all parallel. An edge's level is the two spins' mean.", "outcome": "Each dopant gives 1 free electron to the host's conduction band, or 1.9×10²¹ cm⁻³.", "moment_bohr_magnetons": {"in_the_dopant's_sphere": 1.52, "in_its_neighbours'": -0.02}, "undoped_gap_eV": 2.587, "gap_change_eV": -0.019, "conduction_edge": {"shift_eV": -0.147, "weight_kept_percent": 88, "on_the_dopant_percent": 6.0, "split_in_the_majority_spin_between": [{"shift_eV": -0.1, "weight_percent": 88}, {"shift_eV": 0.324, "weight_percent": 7}], "minority_spin_over_majority_eV": -0.095}, "valence_edge": {"shift_eV": -0.128, "weight_kept_percent": 87, "on_the_dopant_percent": 0.2, "split_in_the_majority_spin_between": [{"shift_eV": -0.184, "weight_percent": 41}, {"shift_eV": -0.083, "weight_percent": 45}], "minority_spin_over_majority_eV": 0.013}, "free_electrons": {"with_the_dopant": {"fermi_level_above_the_conduction_edge_eV": 1.7, "fermi_level_above_the_valence_edge_eV": 4.268, "absorption_edge's_rise_eV": 1.698, "optical_mass_in_electron_masses": 0.45, "unscreened_plasma_energy_eV": 2.42}, "undoped_in_a_uniform_background": {"gap_change_eV": -0.203, "fermi_level_above_the_conduction_edge_eV": 1.774, "absorption_edge's_rise_eV": 1.592, "optical_mass_in_electron_masses": 0.427, "unscreened_plasma_energy_eV": 2.48}, "undoped_with_rigid_bands": {"fermi_level_above_the_conduction_edge_eV": 1.708, "absorption_edge's_rise_eV": 1.73, "optical_mass_in_electron_masses": 0.44, "unscreened_plasma_energy_eV": 2.45, "states_at_the_fermi_level_per_eV_cm3": 2.3e+21}}, "band_at_the_fermi_surface": {"slope_over_the_undoped_band's": 0.98, "with_only_the_seven_nearest_put_down_to_the_array": 0.98, "with_the_array's_own_slowing": 0.95, "weight_kept_percent": 90, "on_the_dopant_percent": 5.2, "mostly_in_its_shell": "d", "on_the_replaced_atom_when_undoped_percent": 3.2}, "dopant's_own_levels": [{"shell": "d", "lies": "in the conduction band", "spin": "majority", "mean_eV": 2.93, "range_eV": [2.87, 2.99], "filled_percent": 100, "on_the_dopant_percent": 72}, {"shell": "d", "lies": "in the conduction band", "spin": "majority", "mean_eV": 5.38, "range_eV": [5.36, 5.4], "filled_percent": 0, "on_the_dopant_percent": 66}, {"shell": "d", "lies": "in the conduction band", "spin": "minority", "mean_eV": 6.02, "range_eV": [5.67, 6.38], "filled_percent": 0, "on_the_dopant_percent": 51}], "energies_looked_at_eV": [-1.1, 6.1]}, "r²SCAN, a meta-GGA": {"k_mesh": "5×5×5, through Γ", "spin": "It was started with a moment, and the array's moments are all parallel. An edge's level is the two spins' mean.", "outcome": "Each dopant gives 1 free electron to the host's conduction band, or 1.9×10²¹ cm⁻³.", "moment_bohr_magnetons": {"cell": 1.95, "in_the_dopant's_sphere": 1.47, "in_its_neighbours'": 0.03}, "undoped_gap_eV": 1.647, "gap_change_eV": 0.163, "conduction_edge": {"shift_eV": 0.031, "weight_kept_percent": 98, "on_the_dopant_percent": 1.6, "minority_spin_over_majority_eV": 0.046}, "valence_edge": {"shift_eV": -0.131, "weight_kept_percent": 87, "on_the_dopant_percent": 0.2, "split_in_the_majority_spin_between": [{"shift_eV": -0.187, "weight_percent": 41}, {"shift_eV": -0.091, "weight_percent": 43}], "minority_spin_over_majority_eV": 0.023}, "free_electrons": {"with_the_dopant": {"fermi_level_above_the_conduction_edge_eV": 1.624, "fermi_level_above_the_valence_edge_eV": 3.434, "absorption_edge's_rise_eV": 1.798, "optical_mass_in_electron_masses": 0.512, "unscreened_plasma_energy_eV": 2.27}, "undoped_in_a_uniform_background": {"gap_change_eV": -0.041, "fermi_level_above_the_conduction_edge_eV": 1.702, "absorption_edge's_rise_eV": 1.682, "optical_mass_in_electron_masses": 0.462, "unscreened_plasma_energy_eV": 2.39}, "undoped_with_rigid_bands": {"fermi_level_above_the_conduction_edge_eV": 1.691, "absorption_edge's_rise_eV": 1.713, "optical_mass_in_electron_masses": 0.462, "unscreened_plasma_energy_eV": 2.39, "states_at_the_fermi_level_per_eV_cm3": 2.4e+21}, "rigid_bands'_change_with_spin_orbit_coupling": {"fermi_level's_depth_eV": -0.002, "optical_mass_percent": 0}}, "band_at_the_fermi_surface": {"slope_over_the_undoped_band's": 0.9, "with_only_the_seven_nearest_put_down_to_the_array": 0.9, "with_the_array's_own_slowing": 0.88, "weight_kept_percent": 84, "on_the_dopant_percent": 9.4, "mostly_in_its_shell": "d", "on_the_replaced_atom_when_undoped_percent": 3.4}, "dopant's_own_levels": [{"shell": "d", "lies": "in the conduction band", "spin": "majority", "mean_eV": 2.86, "range_eV": [2.73, 3.1], "filled_percent": 100, "on_the_dopant_percent": 66}, {"shell": "d", "lies": "in the conduction band", "spin": "majority", "mean_eV": 4.26, "range_eV": [4.09, 4.48], "filled_percent": 0, "on_the_dopant_percent": 56}, {"shell": "d", "lies": "in the conduction band", "spin": "minority", "mean_eV": 4.97, "range_eV": [4.33, 5.69], "filled_percent": 0, "on_the_dopant_percent": 52}], "energies_looked_at_eV": [-1.0, 5.3]}, "TASK, a meta-GGA made for band gaps": {"k_mesh": "5×5×5, through Γ", "spin": "It was started with a moment, and the array's moments are all parallel. An edge's level is the two spins' mean.", "outcome": "Each dopant gives 1 free electron to the host's conduction band, or 1.9×10²¹ cm⁻³.", "moment_bohr_magnetons": {"cell": 2.07, "in_the_dopant's_sphere": 1.66, "in_its_neighbours'": -0.1}, "undoped_gap_eV": 2.665, "gap_change_eV": 0.098, "conduction_edge": {"shift_eV": -0.03, "weight_kept_percent": 94, "on_the_dopant_percent": 3.1, "minority_spin_over_majority_eV": 0.099}, "valence_edge": {"shift_eV": -0.128, "weight_kept_percent": 88, "on_the_dopant_percent": 0.2, "split_in_the_majority_spin_between": [{"shift_eV": -0.177, "weight_percent": 38}, {"shift_eV": -0.09, "weight_percent": 47}], "minority_spin_over_majority_eV": 0.012}, "free_electrons": {"with_the_dopant": {"fermi_level_above_the_conduction_edge_eV": 1.493, "fermi_level_above_the_valence_edge_eV": 4.256, "absorption_edge's_rise_eV": 1.609, "optical_mass_in_electron_masses": 0.546, "unscreened_plasma_energy_eV": 2.19}, "undoped_in_a_uniform_background": {"gap_change_eV": -0.098, "fermi_level_above_the_conduction_edge_eV": 1.611, "absorption_edge's_rise_eV": 1.538, "optical_mass_in_electron_masses": 0.458, "unscreened_plasma_energy_eV": 2.4}, "undoped_with_rigid_bands": {"fermi_level_above_the_conduction_edge_eV": 1.593, "absorption_edge's_rise_eV": 1.618, "optical_mass_in_electron_masses": 0.46, "unscreened_plasma_energy_eV": 2.39, "states_at_the_fermi_level_per_eV_cm3": 2.4e+21}}, "band_at_the_fermi_surface": {"slope_over_the_undoped_band's": 0.85, "with_only_the_seven_nearest_put_down_to_the_array": 0.84, "with_the_array's_own_slowing": 0.82, "weight_kept_percent": 75, "on_the_dopant_percent": 14.0, "mostly_in_its_shell": "d", "on_the_replaced_atom_when_undoped_percent": 3.3}, "dopant's_own_levels": [{"shell": "d", "lies": "in the conduction band", "spin": "majority", "mean_eV": 3.09, "range_eV": [2.99, 3.28], "filled_percent": 100, "on_the_dopant_percent": 71}, {"shell": "d", "lies": "in the conduction band", "spin": "majority", "mean_eV": 4.63, "range_eV": [4.56, 4.99], "filled_percent": 0, "on_the_dopant_percent": 64}, {"shell": "d", "lies": "in the conduction band", "spin": "minority", "mean_eV": 5.96, "range_eV": [5.27, 6.68], "filled_percent": 0, "on_the_dopant_percent": 55}], "energies_looked_at_eV": [-1.1, 6.3], "notes": ["The mass with the dopant is rough, and may change much with the cell, since the band keeps only 58% of its weight at the sampled k-points."]}, "LAK, a meta-GGA made for gaps and bonding": {"k_mesh": "5×5×5, through Γ", "spin": "It was started with a moment, and the array's moments are all parallel. An edge's level is the two spins' mean.", "outcome": "Each dopant gives 1 free electron to the host's conduction band, or 1.9×10²¹ cm⁻³.", "moment_bohr_magnetons": {"cell": 1.97, "in_the_dopant's_sphere": 1.52, "in_its_neighbours'": 0.04}, "undoped_gap_eV": 1.915, "gap_change_eV": 0.17, "conduction_edge": {"shift_eV": 0.047, "weight_kept_percent": 97, "on_the_dopant_percent": 1.9, "minority_spin_over_majority_eV": 0.049}, "valence_edge": {"shift_eV": -0.123, "weight_kept_percent": 88, "on_the_dopant_percent": 0.2, "split_in_the_majority_spin_between": [{"shift_eV": -0.177, "weight_percent": 41}, {"shift_eV": -0.085, "weight_percent": 44}], "minority_spin_over_majority_eV": 0.021}, "free_electrons": {"with_the_dopant": {"fermi_level_above_the_conduction_edge_eV": 1.583, "fermi_level_above_the_valence_edge_eV": 3.668, "absorption_edge's_rise_eV": 1.763, "optical_mass_in_electron_masses": 0.497, "unscreened_plasma_energy_eV": 2.3}, "undoped_in_a_uniform_background": {"gap_change_eV": -0.014, "fermi_level_above_the_conduction_edge_eV": 1.66, "absorption_edge's_rise_eV": 1.665, "optical_mass_in_electron_masses": 0.461, "unscreened_plasma_energy_eV": 2.39}, "undoped_with_rigid_bands": {"fermi_level_above_the_conduction_edge_eV": 1.654, "absorption_edge's_rise_eV": 1.674, "optical_mass_in_electron_masses": 0.462, "unscreened_plasma_energy_eV": 2.39, "states_at_the_fermi_level_per_eV_cm3": 2.4e+21}}, "band_at_the_fermi_surface": {"slope_over_the_undoped_band's": 0.93, "with_only_the_seven_nearest_put_down_to_the_array": 0.93, "with_the_array's_own_slowing": 0.91, "weight_kept_percent": 87, "on_the_dopant_percent": 7.3, "mostly_in_its_shell": "d", "on_the_replaced_atom_when_undoped_percent": 3.4}, "dopant's_own_levels": [{"shell": "d", "lies": "in the conduction band", "spin": "majority", "mean_eV": 2.83, "range_eV": [2.65, 3.07], "filled_percent": 100, "on_the_dopant_percent": 70}, {"shell": "d", "lies": "in the conduction band", "spin": "majority", "mean_eV": 4.46, "range_eV": [4.3, 4.7], "filled_percent": 0, "on_the_dopant_percent": 59}, {"shell": "d", "lies": "in the conduction band", "spin": "minority", "mean_eV": 5.42, "range_eV": [4.9, 6.34], "filled_percent": 0, "on_the_dopant_percent": 51}], "energies_looked_at_eV": [-1.1, 5.6]}}, "run_times": ["PBEsol relaxation of a doped cell in VASP, 15 runs (80 atoms): 197 to 2,783 s each on 16 vCPUs (AMD EPYC, Intel Xeon).", "r²SCAN relaxation of a doped cell in VASP, 13 runs (40 to 80 atoms): 713 to 9,296 s each on 32 vCPUs (AMD EPYC, Intel Xeon).", "PBEsol relaxation of a doped cell in VASP, 14 runs (40 atoms): 171 to 781 s each on 8 vCPUs (AMD EPYC, Intel Xeon).", "r²SCAN relaxation of a doped cell in VASP, 4 runs (40 atoms): 653 to 1,961 s each on 16 vCPUs (AMD EPYC).", "r²SCAN stress of the doped cell in VASP (40 atoms): 2,932 s on 32 vCPUs (AMD EPYC).", "r²SCAN stress of the undoped cell in VASP (40 atoms): 1,062 s on 16 vCPUs (AMD EPYC).", "r²SCAN bands of the doped cell in VASP (40 atoms): 3,224 s on 32 vCPUs (Intel Xeon).", "r²SCAN bands of the undoped cell in VASP (40 atoms): 1,130 s on 16 vCPUs (AMD EPYC).", "r²SCAN bands of the undoped cell with carriers in a uniform background in VASP (40 atoms): 519 s on 16 vCPUs (AMD EPYC).", "TASK bands of the doped cell in VASP (40 atoms): 1,882 s on 32 vCPUs (Intel Xeon).", "TASK bands of the undoped cell in VASP (40 atoms): 788 s on 16 vCPUs (AMD EPYC).", "TASK bands of the undoped cell with carriers in a uniform background in VASP (40 atoms): 1,267 s on 16 vCPUs (Intel Xeon).", "LAK bands of the doped cell in VASP (40 atoms): 2,229 s on 32 vCPUs (AMD EPYC).", "LAK bands of the undoped cell in VASP (40 atoms): 787 s on 16 vCPUs (AMD EPYC).", "LAK bands of the undoped cell with carriers in a uniform background in VASP (40 atoms): 1,095 s on 16 vCPUs (AMD EPYC).", "HSE06 bands of the doped cell in VASP (40 atoms): 3,395 s on 32 vCPUs (Intel Xeon).", "HSE06 bands of the undoped cell in VASP (40 atoms): 1,181 s on 32 vCPUs (AMD EPYC).", "HSE06 bands of the undoped cell with carriers in a uniform background in VASP (40 atoms): 1,150 s on 32 vCPUs (AMD EPYC)."]}